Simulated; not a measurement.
{"formula": "C6H5BF2O2", "space_group": "P2_1/c", "property": "electric field gradients and quadrupole couplings", "method": {"name": "r²SCAN+rVV10", "program": "dft", "known_error": "In our tests on 74 crystals, 83 quadrupole couplings of various elements lay typically 10% from the measured ones, and within 25% four times in five, though small ones can be far off."}, "notes": ["The gradients are for atoms at rest. Vzz is the tensor's principal value of largest size. A coupling is the size of eQVzz/h, for the isotope's tabulated quadrupole moment Q (Stone, IAEA, INDC(NDS)-0833, 2021). A site's number counts its element's sites in the structure's order.", "Our tests had no ²H. Where water or a CH₃, NH₃ or NH₄ group turns, a measured coupling is an average, and can be far smaller.", "The remaining notes are on the crystal's structure and ground state.", "In a crystal of molecules, the gap in r²SCAN+rVV10 was typically 35 to 45% narrower than by G₀W₀ in our tests."], "caution": "Some of these results are doubtful; see the notes after them.", "structure": {"cell": {"a": 3.976, "b": 5.085, "c": 30.265, "beta": 92.37}, "sites": [["C", "4e", 0.0475, 0.2623, 0.328], ["C", "4e", 0.0189, 0.7331, 0.1277], ["C", "4e", 0.0866, 0.5798, 0.2019], ["C", "4e", 0.2081, 0.5294, 0.1109], ["C", "4e", 0.2771, 0.1238, 0.6859], ["C", "4e", 0.3369, 0.1546, 0.6417], ["H", "4e", 0.0435, 0.595, 0.2369], ["H", "4e", 0.2036, 0.0777, 0.8172], ["H", "4e", 0.29, 0.608, 0.5464], ["H", "4e", 0.4812, 0.2278, 0.5162], ["H", "4e", 0.4904, 0.1843, 0.1306], ["B", "4e", 0.3015, 0.5056, 0.0613], ["O", "4e", 0.3189, 0.7182, 0.0336], ["O", "4e", 0.385, 0.2355, 0.5456], ["F", "4e", 0.1157, 0.0869, 0.901], ["F", "4e", 0.4138, 0.2015, 0.2155]], "relaxed_in": "r²SCAN+rVV10", "starting_structure": "a measured one from the Crystallography Open Database"}, "values": {"sites": {"C1": {"Vzz_1e21_V_per_m2": 2.3, "asymmetry": 0.12}, "C2": {"Vzz_1e21_V_per_m2": -4.35, "asymmetry": 0.9}, "C3": {"Vzz_1e21_V_per_m2": 2.56, "asymmetry": 0.1}, "C4": {"Vzz_1e21_V_per_m2": 2.74, "asymmetry": 0.66}, "C5": {"Vzz_1e21_V_per_m2": 4.36, "asymmetry": 0.96}, "C6": {"Vzz_1e21_V_per_m2": 2.62, "asymmetry": 0.14}, "H1": {"Vzz_1e21_V_per_m2": 2.9, "asymmetry": 0.07, "isotope": "2H", "quadrupole_coupling_size_MHz": 0.2, "highest_NQR_line_MHz": 0.154}, "H2": {"Vzz_1e21_V_per_m2": 2.87, "asymmetry": 0.07, "isotope": "2H", "quadrupole_coupling_size_MHz": 0.198, "highest_NQR_line_MHz": 0.152}, "H3": {"Vzz_1e21_V_per_m2": 3.69, "asymmetry": 0.08, "isotope": "2H", "quadrupole_coupling_size_MHz": 0.255, "highest_NQR_line_MHz": 0.196}, "H4": {"Vzz_1e21_V_per_m2": 3.24, "asymmetry": 0.11, "isotope": "2H", "quadrupole_coupling_size_MHz": 0.224, "highest_NQR_line_MHz": 0.174}, "H5": {"Vzz_1e21_V_per_m2": 2.84, "asymmetry": 0.06, "isotope": "2H", "quadrupole_coupling_size_MHz": 0.196, "highest_NQR_line_MHz": 0.15}, "B": {"Vzz_1e21_V_per_m2": 2.98, "asymmetry": 0.31, "Vzz_axis": "at 89° to its shortest bond (to O)", "isotope": "11B", "quadrupole_coupling_size_MHz": 2.92, "highest_NQR_line_MHz": 1.49}, "O1": {"Vzz_1e21_V_per_m2": 10.7, "asymmetry": 0.37, "isotope": "17O", "quadrupole_coupling_size_MHz": 6.63, "highest_NQR_line_MHz": 1.94}, "O2": {"Vzz_1e21_V_per_m2": 9.89, "asymmetry": 0.31, "isotope": "17O", "quadrupole_coupling_size_MHz": 6.12, "highest_NQR_line_MHz": 1.8}, "F1": {"Vzz_1e21_V_per_m2": 27.0, "asymmetry": 0.16}, "F2": {"Vzz_1e21_V_per_m2": 27.3, "asymmetry": 0.14}}}, "ground_state": {"method": "r²SCAN+rVV10", "program": "dft", "energy_above_hull_meV_per_atom": 292, "magnetic_order": "none"}, "notes_on_the_results": {"notes": ["By Löwdin's projections, B's p orbital along the axis of Vzz holds 0.48 electrons, and the two across it 0.65 each on average. These counts move charge from anions to cations, so they compare only between sites with like neighbours, and to about 0.03 electron. In our tests an imbalance of under 0.2 electron followed the gradient poorly.", "Where the asymmetry is near 1, Vzz's sign and axis say little.", "The remaining notes are on the crystal's structure and ground state.", "Its volume ends 6% smaller than in the measured structure from which it began. The calculation leaves out thermal and zero-point expansion.", "Another structure of this formula, in space group P2_1/c too, made of separate C₆H₅BO₂F₂ molecules whose atoms are bonded differently, lies 6 meV per atom below the crystal."]}, "run_times": {"this_property": ["r²SCAN+rVV10 single point with electric field gradients (64 atoms, 64 k-points): 23 s on 16 vCPUs (Intel Xeon).", "r²SCAN+rVV10 single point (64 atoms, 64 k-points): 34 s on 16 vCPUs (AMD EPYC).", "Together these used 15 vCPU-minutes."]}}